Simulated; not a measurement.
{"formula": "CoTeSe", "space_group": "P2_13", "property": "relaxed structure and formation energy", "method": {"name": "r²SCAN", "program": "dft", "known_error": "On magnetic metals in our tests, it missed measured formation enthalpies by 0.08 eV per atom and volumes by 2% on average. Its competing phases and elements may have used any of our builds. Put on one zero, their energies agreed within 0.13 meV per atom in nine of ten, but about one magnetic run in fifty ended in another state."}, "notes": ["A learned potential took the relaxation's first steps, and DFT finished it. No distortion of lower symmetry was looked for, except any that an order of spins or orbitals brings, so the crystal may be unstable against one.", "The values with spin–orbit coupling rest on a further run, with no atom moved and the spins started along c. All the others leave it out.", "The hull is built from a list of measured and predicted phases of these elements, in the same method. Most of those were relaxed by a learned potential and then loosely by DFT, which in a few left the potential's cell as it was.", "In our tests the cohesive energies of 22 transition metals missed by 0.4 eV per atom on average, and a compound carries its elements' errors in proportion.", "The states at the Fermi level are averaged over about 0.1 eV.", "Without a U, r²SCAN can turn an insulating sulfide or selenide with moments into a metal, as r²SCAN did GaV₄S₈ in our tests, though most such metals had no gap in HSE06 either.", "r²SCAN can give a metal moments that are too large, or that the real one lacks, and can choose the wrong order."], "caution": "Some of these results are doubtful; see the notes after them.", "values": {"formation_energy_eV_per_atom": -0.229, "energy_above_hull_meV_per_atom": 22, "cohesive_energy_eV_per_atom": 3.4, "band_gap_eV": 0.0, "states_at_fermi_level_per_eV_per_atom": 0.31, "unenhanced_sommerfeld_coefficient_mJ_per_K2_per_mol_of_atoms": 0.73, "density_g_per_cm3": 7.62, "volume_Å3_per_atom": 19.29, "magnetic_order": "ferromagnetic", "kind_of_order_is_decided_in_this_method": true, "net_moment_μB_per_formula_unit": 0.99, "formation_energy_with_spin_orbit_eV_per_atom": -0.225, "band_gap_with_spin_orbit_eV": 0.0, "states_at_fermi_level_with_spin_orbit_per_eV_per_atom": 0.31, "dimensions_of_bonding": 3, "is_polar": false, "nearest_neighbours_Å": {"Co–Se": 2.51, "Co–Te": 2.59}, "neighbours": {"Co": "3 Se at 2.51 Å and 3 Te at 2.59 Å [CoSe₃Te₃ octahedron, angles 84 to 97°]", "Te": "3 Co at 2.59 Å and 1 Se at 2.64 Å", "Se": "3 Co at 2.51 Å and 1 Te at 2.64 Å"}, "lowest_mixture_of_other_formulas": [{"formula": "CoSe2", "space_group": "Pnnm", "share_of_atoms": 0.5, "formation_energy_eV_per_atom": -0.335, "structure_is_from": "the Materials Project"}, {"formula": "CoTe2", "space_group": "Pnnm", "share_of_atoms": 0.5, "formation_energy_eV_per_atom": -0.167, "structure_is_from": "the Materials Project"}], "energy_above_that_mixture_meV_per_atom": 22}, "structure": {"cell": {"a": 6.14}, "sites": [["Co", "4a", 0.0077, 0.0077, 0.0077], ["Te", "4a", 0.3737, 0.3737, 0.3737], ["Se", "4a", 0.6219, 0.6219, 0.6219]], "relaxed_in": "r²SCAN", "before_relaxation": {"source": "a calculated one from the Alexandria database", "space_group": "P2_13", "cell": {"a": 6.078}, "sites": [["Co", "4a", 0.009, 0.009, 0.009], ["Te", "4a", 0.3656, 0.3656, 0.3656], ["Se", "4a", 0.6275, 0.6275, 0.6275]]}}, "notes_on_the_results": {"notes": ["Through its 3 Se, Co shares corners with 6 Co (Co–Se–Co 117°). That count leaves out Te.", "The formation energy is relative to ferromagnetic fcc Co (lower in r²SCAN than its usual form), trigonal Te and trigonal Se.", "Another structure of this formula, one from the Materials Project in space group P3m1, lies 27 meV per atom above the crystal.", "The Co ions lie on a symmetry axis and, by a rough count from the net moment, may have their d level partly filled, and no run started from a Jahn–Teller distortion that alternates from ion to ion. So r²SCAN could have missed a gap that needs such a distortion, or an order of the orbitals or charges."]}, "run_times": {"relaxation_and_ground_state": ["The learned potential PET-OMat, first guess at the structure, which DFT may not use (12 atoms): 11 s on 4 vCPUs (AMD EPYC).", "r²SCAN single point, 6 runs (12 atoms): from 13 s (250 k-points, light settings) to 30 s (256 k-points, spin-polarised, light settings) on 4 vCPUs (AMD EPYC), summing to 2.3 min.", "r²SCAN single point, 15 runs (spin-polarised): from 18 s (12 atoms, 432 k-points) to 57 s (48 atoms, 64 k-points, light settings) on 16 vCPUs, summing to 9.6 min.", "r²SCAN relaxation, 3 runs (spin-polarised): from 21 s (12 atoms, 250 k-points, 6 steps) to 1.9 min (12 atoms, 250 k-points, 11 steps) on 16 vCPUs (AMD EPYC), summing to 3.2 min.", "r²SCAN single point with band energies, 2 runs (12 atoms, 432 k-points, spin-polarised): 14 s (bands at 2 k-points) and 24 s (bands at 69 k-points) on 16 vCPUs (AMD EPYC).", "r²SCAN single point with density of states (12 atoms, 5×5×5 k-mesh, 10×10×10 k-mesh for the density of states, spin-polarised): 20 s on 16 vCPUs (AMD EPYC).", "r²SCAN+SOC single point with density of states (12 atoms, 5×5×5 k-mesh, 10×10×10 k-mesh for the density of states): 2.2 min on 16 vCPUs (AMD EPYC).", "Together these used 4.4 vCPU-hours."]}}